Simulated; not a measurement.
{"series": "dissociative adsorption, as the face changes (reaction: SiH₃Cl(g) → SiH₂Cl* + H*; crystal: Si; cover of the other sites: none)", "what_changes": "the face", "about": "These values are gathered from the members' own records, and the series may have further members that aren't given here. A pair of members is compared in the methods that have both. The methods disagree on it if two put it in opposite orders, each by more than any stated margin, and it's otherwise too close to tell if one is within that margin. Signs are counted likewise. A percentage is null where the mean size is within the margin. Agreement between methods doesn't show that they're right.", "quantities": [{"quantity": "the barrier from the lowest earlier minimum on the surface to the saddle, in eV", "methods_and_checks": ["Plane-wave PAW DFT on slabs in the DFT code, with no zero-point terms. A learned potential proposed the structures, r²SCAN+rVV10 converged them, and any other method is a single point on those. This sort of step missed our check against measurements. Against 3 measured activation energies of hydrides' and HCl's sticking on Si(001) and Ge(001), with zero-point terms added and the lowest of our mechanisms for each, r²SCAN+rVV10 was off by 0.33 eV on average (98% of their mean size), and too low in each. On the same structures the error was 0.26 eV (77%) in HSE06-D3(BJ), 0.21 eV (62%) in rev-vdW-DF2, 0.19 eV (57%) in RPBE. An apparent activation energy of sticking is only a rough measure of the saddle's energy from the gas. RPBE has no dispersion term, so can put a state that dispersion binds, as it does a large adsorbed molecule, far too high. The methods' agreement is therefore also counted without it."], "members": [{"member": "(001)-2×1 with rebonded SB steps, at two neighbouring rebonded atoms at a step's foot (bare Si and bare Si)", "note": "Its own record lists a doubt.", "r²SCAN+rVV10": 0.13, "HSE06-D3(BJ)": 0.11, "rev-vdW-DF2": 0.15, "RPBE": 0.13}, {"member": "(001)-2×1, at the two atoms of one dimer (bare Si and bare Si)", "note": "Its own record lists a doubt.", "r²SCAN+rVV10": 0.09, "HSE06-D3(BJ)": 0.14, "rev-vdW-DF2": 0.16, "RPBE": 0.15}], "agreement": {"margin": 0.03, "all methods but RPBE": {"on_each_member's_sign": {"agree": 2, "disagree": 0}, "on_each_pair's_order": {"agree": 0, "disagree": 0, "too_close_to_tell": 1}}, "all methods": {"on_each_member's_sign": {"agree": 2, "disagree": 0}, "on_each_pair's_order": {"agree": 0, "disagree": 0, "too_close_to_tell": 1}}, "HSE06-D3(BJ) against r²SCAN+rVV10": {"on_each_member's_sign": {"agree": 2, "disagree": 0}, "on_each_pair's_order": {"agree": 0, "disagree": 0, "too_close_to_tell": 1}, "mean_difference": 0.015, "mean_absolute_difference_as_percent_of_the_mean_size": 31.8, "mean_absolute_difference_in_changes_between_members_as_percent_of_their_mean_size": 175.0}, "rev-vdW-DF2 against r²SCAN+rVV10": {"on_each_member's_sign": {"agree": 2, "disagree": 0}, "on_each_pair's_order": {"agree": 0, "disagree": 0, "too_close_to_tell": 1}, "mean_difference": 0.045, "mean_absolute_difference_as_percent_of_the_mean_size": 40.9, "mean_absolute_difference_in_changes_between_members_as_percent_of_their_mean_size": 125.0}, "RPBE against r²SCAN+rVV10": {"on_each_member's_sign": {"agree": 2, "disagree": 0}, "on_each_pair's_order": {"agree": 0, "disagree": 0, "too_close_to_tell": 1}, "mean_difference": 0.03, "mean_absolute_difference_as_percent_of_the_mean_size": 27.3, "mean_absolute_difference_in_changes_between_members_as_percent_of_their_mean_size": 150.0}}}, {"quantity": "the largest rise on the whole way from the reactants to the products, any desorption included, in eV", "methods_and_checks": ["Plane-wave PAW DFT on slabs in the DFT code, with no zero-point terms. A learned potential proposed the structures, r²SCAN+rVV10 converged them, and any other method is a single point on those. This sort of step missed our check against measurements. Against 3 measured activation energies of hydrides' and HCl's sticking on Si(001) and Ge(001), with zero-point terms added and the lowest of our mechanisms for each, r²SCAN+rVV10 was off by 0.33 eV on average (98% of their mean size), and too low in each. On the same structures the error was 0.26 eV (77%) in HSE06-D3(BJ), 0.21 eV (62%) in rev-vdW-DF2, 0.19 eV (57%) in RPBE. An apparent activation energy of sticking is only a rough measure of the saddle's energy from the gas. RPBE has no dispersion term, so can put a state that dispersion binds, as it does a large adsorbed molecule, far too high. The methods' agreement is therefore also counted without it."], "members": [{"member": "(001)-2×1 with rebonded SB steps, at two neighbouring rebonded atoms at a step's foot (bare Si and bare Si)", "note": "Its own record lists a doubt.", "r²SCAN+rVV10": 0.13, "HSE06-D3(BJ)": 0.11, "rev-vdW-DF2": 0.15, "RPBE": 0.22}, {"member": "(001)-2×1, at the two atoms of one dimer (bare Si and bare Si)", "note": "Its own record lists a doubt.", "r²SCAN+rVV10": 0.09, "HSE06-D3(BJ)": 0.14, "rev-vdW-DF2": 0.16, "RPBE": 0.15}], "agreement": {"margin": 0.03, "all methods but RPBE": {"on_each_member's_sign": {"agree": 2, "disagree": 0}, "on_each_pair's_order": {"agree": 0, "disagree": 0, "too_close_to_tell": 1}}, "all methods": {"on_each_member's_sign": {"agree": 2, "disagree": 0}, "on_each_pair's_order": {"agree": 0, "disagree": 0, "too_close_to_tell": 1}}, "HSE06-D3(BJ) against r²SCAN+rVV10": {"on_each_member's_sign": {"agree": 2, "disagree": 0}, "on_each_pair's_order": {"agree": 0, "disagree": 0, "too_close_to_tell": 1}, "mean_difference": 0.015, "mean_absolute_difference_as_percent_of_the_mean_size": 31.8, "mean_absolute_difference_in_changes_between_members_as_percent_of_their_mean_size": 175.0}, "rev-vdW-DF2 against r²SCAN+rVV10": {"on_each_member's_sign": {"agree": 2, "disagree": 0}, "on_each_pair's_order": {"agree": 0, "disagree": 0, "too_close_to_tell": 1}, "mean_difference": 0.045, "mean_absolute_difference_as_percent_of_the_mean_size": 40.9, "mean_absolute_difference_in_changes_between_members_as_percent_of_their_mean_size": 125.0}, "RPBE against r²SCAN+rVV10": {"on_each_member's_sign": {"agree": 2, "disagree": 0}, "on_each_pair's_order": {"agree": 1, "disagree": 0}, "mean_difference": 0.075, "mean_absolute_difference_as_percent_of_the_mean_size": 68.2, "mean_absolute_difference_in_changes_between_members_as_percent_of_their_mean_size": 75.0}}}, {"quantity": "the saddle's energy from the gas, in eV", "methods_and_checks": ["Plane-wave PAW DFT on slabs in the DFT code, with no zero-point terms. A learned potential proposed the structures, r²SCAN+rVV10 converged them, and any other method is a single point on those. This sort of step missed our check against measurements. Against 3 measured activation energies of hydrides' and HCl's sticking on Si(001) and Ge(001), with zero-point terms added and the lowest of our mechanisms for each, r²SCAN+rVV10 was off by 0.33 eV on average (98% of their mean size), and too low in each. On the same structures the error was 0.26 eV (77%) in HSE06-D3(BJ), 0.21 eV (62%) in rev-vdW-DF2, 0.19 eV (57%) in RPBE. An apparent activation energy of sticking is only a rough measure of the saddle's energy from the gas. RPBE has no dispersion term, so can put a state that dispersion binds, as it does a large adsorbed molecule, far too high. The methods' agreement is therefore also counted without it."], "members": [{"member": "(001)-2×1 with rebonded SB steps, at two neighbouring rebonded atoms at a step's foot (bare Si and bare Si)", "note": "Its own record lists a doubt.", "r²SCAN+rVV10": -0.36, "HSE06-D3(BJ)": -0.51, "rev-vdW-DF2": -0.31, "RPBE": 0.22}, {"member": "(001)-2×1, at the two atoms of one dimer (bare Si and bare Si)", "note": "Its own record lists a doubt.", "r²SCAN+rVV10": -0.39, "HSE06-D3(BJ)": -0.46, "rev-vdW-DF2": -0.27, "RPBE": 0.13}], "agreement": {"margin": 0.03, "all methods but RPBE": {"on_each_member's_sign": {"agree": 2, "disagree": 0}, "on_each_pair's_order": {"agree": 0, "disagree": 0, "too_close_to_tell": 1}}, "all methods": {"on_each_member's_sign": {"agree": 0, "disagree": 2}, "on_each_pair's_order": {"agree": 0, "disagree": 1}}, "HSE06-D3(BJ) against r²SCAN+rVV10": {"on_each_member's_sign": {"agree": 2, "disagree": 0}, "on_each_pair's_order": {"agree": 0, "disagree": 0, "too_close_to_tell": 1}, "mean_difference": -0.11, "mean_absolute_difference_as_percent_of_the_mean_size": 29.3, "mean_absolute_difference_in_changes_between_members_as_percent_of_their_mean_size": 266.7}, "rev-vdW-DF2 against r²SCAN+rVV10": {"on_each_member's_sign": {"agree": 2, "disagree": 0}, "on_each_pair's_order": {"agree": 0, "disagree": 0, "too_close_to_tell": 1}, "mean_difference": 0.085, "mean_absolute_difference_as_percent_of_the_mean_size": 22.7, "mean_absolute_difference_in_changes_between_members_as_percent_of_their_mean_size": 233.3}, "RPBE against r²SCAN+rVV10": {"on_each_member's_sign": {"agree": 0, "disagree": 2}, "on_each_pair's_order": {"agree": 0, "disagree": 0, "too_close_to_tell": 1}, "mean_difference": 0.55, "mean_absolute_difference_as_percent_of_the_mean_size": 146.7, "mean_absolute_difference_in_changes_between_members_as_percent_of_their_mean_size": 200.0}}}, {"quantity": "the adsorption energy, in eV", "methods_and_checks": ["Plane-wave PAW DFT on slabs in the DFT code, with no zero-point terms. A learned potential proposed the structures, r²SCAN+rVV10 converged them, and any other method is a single point on those. This sort of step missed our check against measurements. Against 3 measured activation energies of hydrides' and HCl's sticking on Si(001) and Ge(001), with zero-point terms added and the lowest of our mechanisms for each, r²SCAN+rVV10 was off by 0.33 eV on average (98% of their mean size), and too low in each. On the same structures the error was 0.26 eV (77%) in HSE06-D3(BJ), 0.21 eV (62%) in rev-vdW-DF2, 0.19 eV (57%) in RPBE. An apparent activation energy of sticking is only a rough measure of the saddle's energy from the gas. RPBE has no dispersion term, so can put a state that dispersion binds, as it does a large adsorbed molecule, far too high. The methods' agreement is therefore also counted without it."], "members": [{"member": "(001)-2×1 with rebonded SB steps, at two neighbouring rebonded atoms at a step's foot (bare Si and bare Si)", "note": "Its own record lists a doubt.", "r²SCAN+rVV10": -0.49, "HSE06-D3(BJ)": -0.61, "rev-vdW-DF2": -0.46, "RPBE": 0.09}, {"member": "(001)-2×1, at the two atoms of one dimer (bare Si and bare Si)", "note": "Its own record lists a doubt.", "r²SCAN+rVV10": -0.48, "HSE06-D3(BJ)": -0.6, "rev-vdW-DF2": -0.42, "RPBE": -0.02}], "agreement": {"margin": 0.03, "all methods but RPBE": {"on_each_member's_sign": {"agree": 2, "disagree": 0}, "on_each_pair's_order": {"agree": 0, "disagree": 0, "too_close_to_tell": 1}}, "all methods": {"on_each_member's_sign": {"agree": 0, "disagree": 1, "too_close_to_tell": 1}, "on_each_pair's_order": {"agree": 0, "disagree": 1}}, "HSE06-D3(BJ) against r²SCAN+rVV10": {"on_each_member's_sign": {"agree": 2, "disagree": 0}, "on_each_pair's_order": {"agree": 0, "disagree": 0, "too_close_to_tell": 1}, "mean_difference": -0.12, "mean_absolute_difference_as_percent_of_the_mean_size": 24.7, "mean_absolute_difference_in_changes_between_members_as_percent_of_their_mean_size": null}, "rev-vdW-DF2 against r²SCAN+rVV10": {"on_each_member's_sign": {"agree": 2, "disagree": 0}, "on_each_pair's_order": {"agree": 0, "disagree": 0, "too_close_to_tell": 1}, "mean_difference": 0.045, "mean_absolute_difference_as_percent_of_the_mean_size": 9.3, "mean_absolute_difference_in_changes_between_members_as_percent_of_their_mean_size": null}, "RPBE against r²SCAN+rVV10": {"on_each_member's_sign": {"agree": 0, "disagree": 1, "too_close_to_tell": 1}, "on_each_pair's_order": {"agree": 0, "disagree": 0, "too_close_to_tell": 1}, "mean_difference": 0.52, "mean_absolute_difference_as_percent_of_the_mean_size": 107.2, "mean_absolute_difference_in_changes_between_members_as_percent_of_their_mean_size": null}}}, {"quantity": "the reaction energy, in eV", "methods_and_checks": ["Plane-wave PAW DFT on slabs in the DFT code, with no zero-point terms. A learned potential proposed the structures, r²SCAN+rVV10 converged them, and any other method is a single point on those. This sort of step missed our check against measurements. Against 3 measured activation energies of hydrides' and HCl's sticking on Si(001) and Ge(001), with zero-point terms added and the lowest of our mechanisms for each, r²SCAN+rVV10 was off by 0.33 eV on average (98% of their mean size), and too low in each. On the same structures the error was 0.26 eV (77%) in HSE06-D3(BJ), 0.21 eV (62%) in rev-vdW-DF2, 0.19 eV (57%) in RPBE. An apparent activation energy of sticking is only a rough measure of the saddle's energy from the gas. RPBE has no dispersion term, so can put a state that dispersion binds, as it does a large adsorbed molecule, far too high. The methods' agreement is therefore also counted without it."], "members": [{"member": "(001)-2×1 with rebonded SB steps, at two neighbouring rebonded atoms at a step's foot (bare Si and bare Si)", "note": "Its own record lists a doubt.", "r²SCAN+rVV10": -2.61, "HSE06-D3(BJ)": -2.74, "rev-vdW-DF2": -2.35, "RPBE": -1.79}, {"member": "(001)-2×1, at the two atoms of one dimer (bare Si and bare Si)", "note": "Its own record lists a doubt.", "r²SCAN+rVV10": -2.4, "HSE06-D3(BJ)": -2.5, "rev-vdW-DF2": -2.18, "RPBE": -1.64}], "agreement": {"margin": 0.03, "all methods but RPBE": {"on_each_member's_sign": {"agree": 2, "disagree": 0}, "on_each_pair's_order": {"agree": 1, "disagree": 0}}, "all methods": {"on_each_member's_sign": {"agree": 2, "disagree": 0}, "on_each_pair's_order": {"agree": 1, "disagree": 0}}, "HSE06-D3(BJ) against r²SCAN+rVV10": {"on_each_member's_sign": {"agree": 2, "disagree": 0}, "on_each_pair's_order": {"agree": 1, "disagree": 0}, "mean_difference": -0.115, "mean_absolute_difference_as_percent_of_the_mean_size": 4.6, "mean_absolute_difference_in_changes_between_members_as_percent_of_their_mean_size": 14.3}, "rev-vdW-DF2 against r²SCAN+rVV10": {"on_each_member's_sign": {"agree": 2, "disagree": 0}, "on_each_pair's_order": {"agree": 1, "disagree": 0}, "mean_difference": 0.24, "mean_absolute_difference_as_percent_of_the_mean_size": 9.6, "mean_absolute_difference_in_changes_between_members_as_percent_of_their_mean_size": 19.0}, "RPBE against r²SCAN+rVV10": {"on_each_member's_sign": {"agree": 2, "disagree": 0}, "on_each_pair's_order": {"agree": 1, "disagree": 0}, "mean_difference": 0.79, "mean_absolute_difference_as_percent_of_the_mean_size": 31.5, "mean_absolute_difference_in_changes_between_members_as_percent_of_their_mean_size": 28.6}}}]}